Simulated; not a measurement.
{"material": "A free film of monoclinic (P2₁/c) HfO2 with (111) faces, 6 layers of cations thick, at its crystal's own lattice, bare, doped with 1 × (2 Gd for Hf and 1 O vacancy) in the cell", "series": ["A free film of HfO2, 6 layers of cations thick, with 4 in each, at its crystal's own lattice, doped with 1 × (2 Gd for Hf and 1 O vacancy) in the cell. What changes is the phase and its face.", "A free film of monoclinic (P2₁/c) HfO2 with (111) faces, 6 layers of cations thick, at its crystal's own lattice, bare, doped with 1 × (a dopant's neutral group) in the cell. What changes is the dopant.", "A free film of a compound in the phase monoclinic (P2₁/c) with (111) faces, 6 layers of cations thick, at its crystal's own lattice, bare, doped with 1 × (2 Gd for the host's cation and 1 O vacancy) in the cell. What changes is the compound."], "method": "Plane-wave PAW DFT in VASP 6.6.1, with static nuclei and a 600 eV cutoff, on a neutral periodic film of Hf22Gd2O47 with 14 Å of vacuum and a dipole correction. It was cut from the crystal's r²SCAN+rVV10 structure (indexed on a cell of 5.087, 5.183 and 5.249 Å at 90.0°, 99.3° and 90.0°), with a face of 7.262 × 7.377 Å at 114.9°. The 4f shell of Gd is held in the core. Energies are on a 1×2 k-mesh that is shifted off Γ. Levels are on a 2×2 one with Γ, which can miss a band's edge, and so are HSE06's energies, as differences from r²SCAN+rVV10's. One-shot HSE06 is HSE06's energy and levels on r²SCAN+rVV10's orbitals, without self-consistency. There is no vibrational energy, substrate or electrode. The cell has 24 cation sites, 4 in each layer, so the dopants aren't dilute. At each depth the learned potential PET-MAD, with an electrostatic term of ours, searched their sites and surroundings, from the undoped film's r²SCAN+rVV10 structure. The dopants stay in the named layers of cations, or for an anion beside them, and anything that only balances their charge may lie about a layer further. The middle is only 2 layers under a face's, so it isn't the bulk. It is both central layers, which dopants may share, so the sign of the vacuum's step there can depend on which the search took. r²SCAN+rVV10 relaxed the lowest few, with every atom free and steps from PET-MAD, and the other functionals' values are single points on the lowest that keeps the phase, or failing that the lowest. For the solution energy the undoped film takes up 2 cations of bixbyite Gd2O3 and gives off 2 cations of monoclinic HfO2. By our own mark, a doped film keeps its phase if the bonds of the half of its cations that lie furthest from the dopants are, as vectors, within 0.16 Å of the undoped film's on average.", "known_errors": ["r²SCAN+rVV10's segregation energies, against 4 estimated from annealed surfaces (Y in ZrO2 and Al2O3, Ca in MgO and Mg in Al2O3): 143% off on average (our mark is 50%), and 3 are too large in size; 4 of 4 have the right sign. This missed our marks. Their trends across dopants, and the solution energies, are unchecked.", "The crystals' ionisation energies in HSE06, one-shot or self-consistent, against 9 from photoemission on oxides and GaN: 7% off on average (our mark is 10%), and 3 are too large in size; the changes between them are 71% off (mark 50%), and 24 of 27 go the right way. This missed our marks.", "A search with twice the effort, from another seed, found a lower form, by over 0.05 eV a cell, in 3 of 35 of the dopants' depths that keep their phase. The largest gain was 1.05 eV a cell, or 70% of their mean solution energy.", "In PBEsol, Quantum ESPRESSO's energies for each area differ from VASP's by 1.1% on average, in 82 of our bare films.", "On average over the 348 of our bare HfO2 films that had both, one-shot HSE06 differs from self-consistent HSE06 by 0.3% in the energy for each area, +0.05 eV (+0.6%) in the ionisation energy and +0.13 eV (+2.5%) in the gap.", "Another code, our DFT code, with its own PAW files, puts the polar, antipolar and tetragonal crystals' r²SCAN+rVV10 energies over the monoclinic's within 2.1 meV per cation of VASP's, and within 3.5%.", "A dopant's own empty level may be further off. One-shot gaps are wider than self-consistent ones by 10% in TiO2, 32% in CeO2, and within 5% of them in our other compounds that had both.", "A doped film often has several nearly tied forms, and which is lowest can change the vacuum's step by 1 eV, or as much as its whole size."], "thickness_at_the_crystal's_density_nm": 1.69, "segregation_energy_eV_per_Gd": {"about": "The film's energy with the dopants there, over that with them in its middle.", "in the top layer": {"r²SCAN+rVV10": -1.192, "r²SCAN": -1.149, "PBEsol": -1.042, "LDA": -1.077, "one-shot HSE06": -1.08, "methods_agree_on_the_sign": "yes"}, "in the second layer": {"r²SCAN+rVV10": -0.608, "r²SCAN": -0.61, "PBEsol": -0.578, "LDA": -0.593, "one-shot HSE06": -0.619, "methods_agree_on_the_sign": "yes"}}, "about_the_edges": "Against the vacuum beside each face. The film's own edges are its last filled and first empty levels, wherever in the film they lie.", "the_undoped_film's_own_edges_eV": {"r²SCAN+rVV10": {"top": {"ionisation_energy": 7.18, "electron_affinity": 2.7}, "bottom": {"ionisation_energy": 7.18, "electron_affinity": 2.7}, "gap": 4.48}, "one-shot HSE06": {"top": {"ionisation_energy": 7.93, "electron_affinity": 2.24}, "bottom": {"ionisation_energy": 7.93, "electron_affinity": 2.24}, "gap": 5.69}}, "about_the_sites": "Coordinations are Hoppe's effective ones, with their weighted bond lengths, and charges are Bader's. A vacancy's place is the undoped film's O site that is left over when the others are paired with the doped film's anions. Those often move so that two or more sites share the vacancy, and another of them, a few Å away, could then as well have been given.", "with_the_dopants": {"in the top layer": {"search": "PET-MAD relaxed 797 starts, of which 0 left the phase, and r²SCAN+rVV10 relaxed 1. Of PET-MAD's starts, 1 came from the forms that like dopants or hosts take.", "r²SCAN+rVV10_change_in_the_bonds_far_from_them_A": 0.01, "that_change_in_each_layer_from_the_top_A": [0.44, 0.18, 0.04, 0.01, 0.01, 0.01], "solution_energy_eV_per_Gd": {"r²SCAN+rVV10": -0.436, "r²SCAN": -0.407, "PBEsol": -0.35, "LDA": -0.38, "one-shot HSE06": -0.378, "methods_agree_on_the_sign": "yes"}, "change_from_the_undoped_film_in_the_top's_vacuum_over_the_bottom's_eV": {"r²SCAN+rVV10": -0.32, "r²SCAN": -0.32, "PBEsol": -0.31, "LDA": -0.33}, "the_film's_own_edges_eV": {"r²SCAN+rVV10": {"top": {"ionisation_energy": 6.61, "electron_affinity": 2.33}, "bottom": {"ionisation_energy": 6.93, "electron_affinity": 2.65}, "gap": 4.28}, "one-shot HSE06": {"top": {"ionisation_energy": 7.37, "electron_affinity": 1.87}, "bottom": {"ionisation_energy": 7.69, "electron_affinity": 2.19}, "gap": 5.5}}, "r²SCAN+rVV10_sites": [{"what": "Gd", "depth_under_the_top_layer_A": -0.06, "coordination": 5.9, "bond_A": 2.332, "bader_charge_e": 2.15}, {"what": "Gd", "depth_under_the_top_layer_A": -0.14, "distances_to_those_before_A": [3.69], "coordination": 5.2, "bond_A": 2.296, "bader_charge_e": 2.13}, {"what": "O vacancy", "depth_under_the_top_layer_A": -1.0, "distances_to_those_before_A": [3.52, 1.91]}]}, "in the second layer": {"search": "PET-MAD relaxed 799 starts, of which 1 left the phase, and r²SCAN+rVV10 relaxed 3. Of PET-MAD's starts, 3 came from the forms that like dopants or hosts take. The others ended +0.07 and +0.24 eV from this one.", "r²SCAN+rVV10_change_in_the_bonds_far_from_them_A": 0.04, "that_change_in_each_layer_from_the_top_A": [0.44, 0.38, 0.14, 0.06, 0.03, 0.01], "solution_energy_eV_per_Gd": {"r²SCAN+rVV10": 0.148, "r²SCAN": 0.132, "PBEsol": 0.115, "LDA": 0.104, "one-shot HSE06": 0.083, "methods_agree_on_the_sign": "yes"}, "change_from_the_undoped_film_in_the_top's_vacuum_over_the_bottom's_eV": {"r²SCAN+rVV10": -0.83, "r²SCAN": -0.83, "PBEsol": -0.75, "LDA": -0.74}, "the_film's_own_edges_eV": {"r²SCAN+rVV10": {"top": {"ionisation_energy": 6.35, "electron_affinity": 2.55}, "bottom": {"ionisation_energy": 7.18, "electron_affinity": 3.38}, "gap": 3.8}, "one-shot HSE06": {"top": {"ionisation_energy": 7.1, "electron_affinity": 2.18}, "bottom": {"ionisation_energy": 7.93, "electron_affinity": 3.01}, "gap": 4.92}}, "r²SCAN+rVV10_sites": [{"what": "Gd", "depth_under_the_top_layer_A": 2.81, "coordination": 6.5, "bond_A": 2.298, "bader_charge_e": 2.12}, {"what": "Gd", "depth_under_the_top_layer_A": 2.75, "distances_to_those_before_A": [3.54], "coordination": 6.6, "bond_A": 2.325, "bader_charge_e": 2.14}, {"what": "O vacancy", "depth_under_the_top_layer_A": 1.35, "distances_to_those_before_A": [3.68, 3.5]}]}, "in the middle": {"search": "PET-MAD relaxed 800 starts, of which 9 left the phase, and r²SCAN+rVV10 relaxed 3. Of PET-MAD's starts, 4 came from the forms that like dopants or hosts take. The others ended +0.30 and +0.33 eV from this one.", "r²SCAN+rVV10_change_in_the_bonds_far_from_them_A": 0.06, "that_change_in_each_layer_from_the_top_A": [0.02, 0.06, 0.26, 0.35, 0.15, 0.08], "solution_energy_eV_per_Gd": {"r²SCAN+rVV10": 0.756, "r²SCAN": 0.741, "PBEsol": 0.693, "LDA": 0.697, "one-shot HSE06": 0.702, "methods_agree_on_the_sign": "yes"}, "change_from_the_undoped_film_in_the_top's_vacuum_over_the_bottom's_eV": {"r²SCAN+rVV10": 0.24, "r²SCAN": 0.24, "PBEsol": 0.22, "LDA": 0.23}, "the_film's_own_edges_eV": {"r²SCAN+rVV10": {"top": {"ionisation_energy": 7.18, "electron_affinity": 3.13}, "bottom": {"ionisation_energy": 6.94, "electron_affinity": 2.89}, "gap": 4.05}, "one-shot HSE06": {"top": {"ionisation_energy": 7.93, "electron_affinity": 2.72}, "bottom": {"ionisation_energy": 7.69, "electron_affinity": 2.48}, "gap": 5.21}}, "r²SCAN+rVV10_sites": [{"what": "Gd", "depth_under_the_top_layer_A": 8.5, "coordination": 5.9, "bond_A": 2.263, "bader_charge_e": 2.1}, {"what": "Gd", "depth_under_the_top_layer_A": 5.81, "distances_to_those_before_A": [3.59], "coordination": 6.6, "bond_A": 2.304, "bader_charge_e": 2.12}, {"what": "O vacancy", "depth_under_the_top_layer_A": 7.82, "distances_to_those_before_A": [1.91, 4.2]}]}}, "r²SCAN+rVV10_structure_with_the_dopants_in_the_top_layer": {"cell_A": [[7.262, 0.0, 0.0], [-3.105, 6.691, 0.0], [0.0, 0.0, 30.3]], "fractional_positions": {"O": "0.2021 0.3223 0.7684; 0.6425 0.6811 0.7656; 0.5946 0.2111 0.7587; 0.1315 0.7532 0.7464; 0.8272 0.0291 0.7160; 0.7630 0.5167 0.7000; 0.4007 0.5996 0.6963; 0.3233 0.2292 0.6812; 0.9905 0.3539 0.6676; 0.5221 0.9920 0.6655; 0.9569 0.8508 0.6586; 0.1828 0.6824 0.6228; 0.5782 0.5183 0.6170; 0.1264 0.1688 0.6080; 0.7698 0.2682 0.6015; 0.6966 0.9063 0.5870; 0.3553 0.0151 0.5759; 0.9040 0.6635 0.5702; 0.3023 0.5049 0.5636; 0.5430 0.3378 0.5292; 0.9408 0.1784 0.5232; 0.4903 0.8283 0.5162; 0.1469 0.9345 0.5071; 0.0558 0.5636 0.4929; 0.7176 0.6726 0.4846; 0.2661 0.3257 0.4765; 0.6647 0.1626 0.4706; 0.9065 0.9968 0.4367; 0.3040 0.8351 0.4312; 0.8519 0.4853 0.4221; 0.5103 0.5937 0.4141; 0.4238 0.2278 0.3998; 0.0821 0.3324 0.3909; 0.6283 0.9776 0.3846; 0.0287 0.8208 0.3780; 0.2652 0.6578 0.3434; 0.6676 0.5060 0.3372; 0.2163 0.1449 0.3299; 0.8611 0.2449 0.3231; 0.8058 0.8868 0.3065; 0.4492 0.9917 0.3016; 0.9852 0.6151 0.2862; 0.3830 0.4806 0.2845; 0.6118 0.3089 0.2488; 0.0362 0.1828 0.2427; 0.5885 0.8050 0.2403; 0.2347 0.9083 0.2316", "Gd": "0.9406 0.3524 0.7409; 0.4783 0.8790 0.7384", "Hf": "0.4583 0.3921 0.7385; 0.8915 0.7899 0.7275; 0.8153 0.0621 0.6445; 0.2656 0.9943 0.6400; 0.2932 0.4603 0.6399; 0.8578 0.5327 0.6344; 0.6241 0.6478 0.5527; 0.1884 0.7186 0.5485; 0.6565 0.1197 0.5440; 0.2190 0.1962 0.5410; 0.9867 0.3066 0.4582; 0.5529 0.3815 0.4562; 0.0168 0.7778 0.4511; 0.5829 0.8510 0.4488; 0.3519 0.9673 0.3674; 0.9137 0.0367 0.3634; 0.3770 0.4387 0.3579; 0.9462 0.5113 0.3539; 0.7015 0.6118 0.2736; 0.2966 0.7258 0.2710; 0.7585 0.0993 0.2650; 0.2951 0.1613 0.2629"}}, "run_times": ["a crystal's r²SCAN+rVV10 relaxation in VASP, with steps from PET-MAD (12 atoms): 473 s on 16 vCPUs (AMD EPYC).", "a search of the faces with the learned potential PET-MAD, 2 runs (72 atoms): 221 to 235 s each on 16 vCPUs (Intel Xeon).", "a film's r²SCAN+rVV10 relaxation in VASP, with steps from PET-MAD, 8 runs (71 to 72 atoms): 1,079 to 2,007 s each on 16 vCPUs (AMD EPYC, Intel Xeon).", "a search of the dopants' sites with the learned potential PET-MAD, 12 runs (71 atoms): 233 to 598 s each on 32 vCPUs (AMD EPYC, Intel Xeon).", "a search of the dopants' sites with the learned potential PET-MAD, 3 runs (71 atoms): 28 to 76 s each on 8 vCPUs (AMD EPYC, Intel Xeon).", "a film's single points in VASP, in r²SCAN+rVV10, r²SCAN, PBEsol and the LDA, with Bader's charges by critic2, 4 runs (71 to 72 atoms): 1,295 to 2,257 s each on 16 vCPUs (AMD EPYC, Intel Xeon).", "a film's one-shot HSE06 single point in VASP, after one in r²SCAN+rVV10, 4 runs (71 to 72 atoms): 1,043 to 1,779 s each on 32 vCPUs (AMD EPYC, Intel Xeon).", "a crystal's single points in VASP, in r²SCAN+rVV10, r²SCAN, PBEsol and the LDA, with Bader's charges by critic2 (12 atoms): 330 s on 8 vCPUs (AMD EPYC).", "a crystal's one-shot HSE06 single point in VASP, after one in r²SCAN+rVV10, 2 runs (12 atoms): 135 to 345 s each on 8 vCPUs (AMD EPYC).", "a crystal's r²SCAN+rVV10 relaxation in VASP, with steps from PET-MAD (40 atoms): 1,020 s on 32 vCPUs (Intel Xeon).", "a crystal's single points in VASP, in r²SCAN+rVV10, r²SCAN, PBEsol and the LDA, with Bader's charges by critic2 (40 atoms): 700 s on 32 vCPUs (AMD EPYC).", "a crystal's one-shot HSE06 single point in VASP, after one in r²SCAN+rVV10 (40 atoms): 790 s on 16 vCPUs (AMD EPYC).", "a crystal's single points in VASP, in r²SCAN+rVV10, r²SCAN, PBEsol and the LDA, with Bader's charges by critic2 (12 atoms): 176 s on 16 vCPUs (AMD EPYC)."]}